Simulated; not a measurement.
{"formula": "LaYTe2", "space_group": "R3m", "property": "electric field gradients and quadrupole couplings", "method": {"name": "r²SCAN+rVV10", "program": "dft", "known_error": "In our tests on 74 crystals, 83 quadrupole couplings of various elements lay typically 10% from the measured ones, and within 25% four times in five, though small ones can be far off."}, "notes": ["The gradients are for atoms at rest. Vzz is the tensor's principal value of largest size. A coupling is the size of eQVzz/h, for the isotope's tabulated quadrupole moment Q (Stone, IAEA, INDC(NDS)-0833, 2021). A site's number counts its element's sites in the structure's order.", "Spin–orbit coupling is left out, which can move the gradients at and beside Te. In our tests it moved some heavy elements' by next to nothing, and Bi's in Bi₂Se₃ by over half."], "caution": "Some of these results are doubtful; see the notes after them.", "values": {"sites": {"La": {"Vzz_1e21_V_per_m2": -2.05, "asymmetry": 0.0, "Vzz_axis": "along c", "isotope": "139La", "quadrupole_coupling_size_MHz": 10.2, "highest_NQR_line_MHz": 2.19}, "Y": {"Vzz_1e21_V_per_m2": -1.91, "asymmetry": 0.0}, "Te1": {"Vzz_1e21_V_per_m2": 1.76, "asymmetry": 0.0}, "Te2": {"Vzz_1e21_V_per_m2": 0.45, "asymmetry": 0.0}}}, "structure": {"cell": {"a": 4.299, "c": 23.63}, "sites": [["La", "3a", 0, 0, 0], ["Y", "3a", 0, 0, 0.1756], ["Te", "3a", 0, 0, 0.4248], ["Te", "3a", 0, 0, 0.5839]], "relaxed_in": "r²SCAN+rVV10", "starting_structure": "a calculated one from the Alexandria database"}, "ground_state": {"method": "r²SCAN+rVV10", "program": "dft", "energy_above_hull_meV_per_atom": 54, "magnetic_order": "none"}, "notes_on_the_results": {"notes": ["At Y, Te1 and Te2, a coarser mesh of k-points may change the gradient by up to a quarter, or by 0.04 × 10²¹ V/m² where it is small.", "The remaining notes are on the crystal's structure and ground state.", "Another structure of this formula, one from Alexandria in space group R-3m, lies 43 meV per atom below the crystal."]}, "run_times": {"this_property": ["r²SCAN+rVV10 single point with electric field gradients, 2 runs (4 atoms): 23 s (3,200 k-points) and 24 s (8,788 k-points) on 16 vCPUs."]}}